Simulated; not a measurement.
{"title": "an adsorbed RuO taking F from the terrace, and leaving as RuOF, on Ru(10-10) with 1 F on the cell's terrace", "sort": "a metal adatom's uptake of a ligand, and its desorption", "process": "chemical etching, by neutral molecules or atoms in a vacuum, with no ions, light or solvent", "equation": "*RuO + *F → RuOF(g)", "notation": "A star marks an atom or group that is bound to the metal, and (g) one molecule in the gas. The adatom is written with every ligand that touches it, whether or not that also touches the terrace.", "surface": "Ru(10-10), with one Ru adatom as *RuO, and 1 further F on the terrace in each cell (1.1 per nm²). A learned potential relaxed 240 arrangements, and DFT 3 of the lowest that have just those ligands on the adatom, a further F near it and a whole terrace. The lowest that kept those ligands and the terrace in DFT is used, and another form may be lower.", "series": [{"series": "A metal's adatom takes a ligand from the terrace and desorbs (the element that it takes: F; the atoms of that element that it already has: 0; its other ligands, which are O atoms: 1; the atoms of that element on the cell's terrace: 1)", "what_changes": "the metal and its face", "here": "Ru on Ru(10-10)"}, {"series": "A metal's adatom takes a ligand from the terrace and desorbs (the metal and its face: Ru on Ru(10-10); the atoms of that element that it already has: 0; its other ligands, which are O atoms: 1; the atoms of that element on the cell's terrace: 1)", "what_changes": "the element that it takes", "here": "F"}, {"series": "A metal's adatom takes a ligand from the terrace and desorbs (the metal and its face: Ru on Ru(10-10); the element that it takes: F; its other ligands, which are O atoms: 1; the atoms of that element on the cell's terrace: 1)", "what_changes": "the atoms of that element that it already has", "here": 0}, {"series": "A metal's adatom takes a ligand from the terrace and desorbs (the metal and its face: Ru on Ru(10-10); the element that it takes: F; the atoms of that element that it already has: 0; the atoms of that element on the cell's terrace: 1)", "what_changes": "its other ligands, which are O atoms", "here": 1}, {"series": "A metal's adatom takes a ligand from the terrace and desorbs (the metal and its face: Ru on Ru(10-10); the element that it takes: F; the atoms of that element that it already has: 0; its other ligands, which are O atoms: 1)", "what_changes": "the atoms of that element on the cell's terrace", "here": 1}], "method": {"slab": "The slab was cut from the bulk crystal, with 8 atomic layers. The lowest 4 are held at the bulk's places. For this record DFT relaxed all but the 32 held atoms of the slab's 67 (Ru₆₅OF), in a periodic cell of 10.79 by 10.07 Å at 122° (0.92 nm²) that is 22.5 Å high.", "dft": "Plane-wave PAW DFT, with a cutoff of 570 eV (around which the plane waves fade out), a 3×3 mesh of k-points centred on Γ, Gaussian smearing of 0.2 eV and a dipole correction. Each gas is one molecule in a box, at the same cutoff. Structures were converged on r²SCAN+rVV10's own forces, to 0.03 eV/Å unless a doubt says otherwise, by our optimiser, in which a learned potential only chooses the next point. Each energy is then a single point with a search for lower electronic states, magnetic ones included.", "search": "Paths were searched with the potential PET-MAD (PET-MAD-S 1.6, learned from r²SCAN without spin), with D3(BJ) added. From 2 choices of reacting atoms it relaxed 95 poses with the bonds half made, tried to climb from 5 of them to saddles, and drove the bonds from 10 other starts, and found 11 paths, repeats included. The choices were of these sorts: with F pulled along the terrace; with F pulled off the terrace. 4 of the lowest paths were then tried in DFT. The record gives the lowest, preferring those without side reactions. Each saddle has a negative curvature in DFT, and was followed down on both sides. A lower path, or another reaction altogether, may exist. Beside those counts, a second search from 21 new starts, with another learned potential, offered DFT one further path. Lastly, a learned potential tried 249 hops, turns and uptakes, in search of a lower route, with any minima that the terrace's symmetry or an exchange of like atoms relates taken as one. That gave none that DFT confirmed as clearly lower.", "zero_point_terms": "They are harmonic, from the vibrations of 8 atoms at and around the reacting bonds, with all the others held.", "warnings": "The optimiser's points go through the program's interface for dynamics, which can warn of a trajectory's energy whenever the search jumps to an unrelated structure. A real change of electronic state at a given structure shows against its single point, and is then listed as a doubt."}, "known_errors": ["This sort of step hasn't been checked against measurements. In a related check of 14 measured bonds of H, O, Cl and I atoms to metals, r²SCAN+rVV10 overbound by a mean 12% (28% in the four with a halogen), where RPBE erred by 5%.", "In 25 such steps whose site and path were searched again, from other seeds and harder, the barrier moved by a mean 0.09 eV (16%). It fell by 0.1 to 0.2 eV in four, and rose by 0.1 to 0.5 eV in six. ", "Energies are electronic ones, extrapolated to no smearing, with no zero-point, thermal or entropy terms and no spin–orbit coupling. They hold for this slab and coverage, and the slab's size wasn't varied for this case.", "The adatom stands for one that a step edge, an ion or earlier etching has supplied, and the cost of making it isn't included. Real metals often etch through a thicker reacted layer, or as dimers and trimers, which weren't calculated."], "doubts": ["The leaving molecule has an open shell, for which semilocal DFT without spin–orbit coupling is less sure. That bears only on the energies to the gas.", "Some of these results are doubtful; see the notes after them."], "reacting_bonds": {"mechanism_searched": "The adatom binds one more F, which may also stay bound to the terrace. The path ends at the adsorbed RuOF, if that has a minimum, and the desorption is then given only as an energy.", "bonds_to_form": ["Ru65–F67"], "bonds_free_to_break_or_stay": ["Ru59–F67"]}, "outcome": "One saddle was found on the path. The step's largest rise is from the surface before the step to the products apart. The path's end is barely a minimum, and would hardly last. At the path's end the new ligand is on 1 terrace atom.", "values": [{"quantity": "barrier", "definition": "The energy of the saddle less that of the surface before the step.", "eV": {"r²SCAN+rVV10": 0.34, "rev-vdW-DF2": 0.42, "RPBE": 0.4}, "agreement": "The slab's 2 methods with dispersion span 0.08 eV, or 24% of r²SCAN+rVV10's value.", "zero_point_term_to_add_eV": {"r²SCAN+rVV10": -0.01}}, {"quantity": "reverse barrier", "definition": "The energy of the saddle less that of the path's end.", "eV": {"r²SCAN+rVV10": 0.0, "rev-vdW-DF2": -0.03, "RPBE": -0.04}, "agreement": "The slab's 2 methods with dispersion span 0.03 eV.", "zero_point_term_to_add_eV": {"r²SCAN+rVV10": 0.0}}, {"quantity": "largest rise", "definition": "Each method's own largest rise from one state to a later one, between the reactants and the products, among the states that it calculated. In r²SCAN+rVV10 it's from the surface before the step to the products apart.", "eV": {"r²SCAN+rVV10": 5.96, "rev-vdW-DF2": 6.0, "RPBE": 4.69}, "agreement": "The slab's 2 methods with dispersion span 0.04 eV, or 1% of r²SCAN+rVV10's value.", "zero_point_term_to_add_eV": {"r²SCAN+rVV10": -0.04}}, {"quantity": "reaction energy", "definition": "The energy of the products apart less that of the surface before the step. It's negative where the step releases energy. The surface after was relaxed from this path's end, and may not be in its lowest form.", "eV": {"r²SCAN+rVV10": 5.96, "rev-vdW-DF2": 6.0, "RPBE": 4.69}, "agreement": "The slab's 2 methods with dispersion agree on the sign, and span 0.04 eV, or 1% of r²SCAN+rVV10's value. RPBE, without dispersion, has the same sign as r²SCAN+rVV10.", "zero_point_term_to_add_eV": {"r²SCAN+rVV10": -0.04}}, {"quantity": "reaction energy before anything leaves", "definition": "The energy of the path's end less that of the surface before the step. The path's end may not be the adsorbed product's lowest form.", "eV": {"r²SCAN+rVV10": 0.34, "rev-vdW-DF2": 0.45, "RPBE": 0.44}, "zero_point_term_to_add_eV": {"r²SCAN+rVV10": -0.01}}, {"quantity": "desorption energy of what leaves", "definition": "The energy of the products apart less that of the path's end. It includes the surface's relaxation afterwards, and no barrier to it was searched for. The path's end may not be the adsorbed product's lowest form.", "eV": {"r²SCAN+rVV10": 5.62, "rev-vdW-DF2": 5.55, "RPBE": 4.25}, "agreement": "The slab's 2 methods with dispersion agree on the sign, and span 0.07 eV, or 1% of r²SCAN+rVV10's value. RPBE, without dispersion, has the same sign as r²SCAN+rVV10.", "zero_point_term_to_add_eV": {"r²SCAN+rVV10": -0.02}}, {"quantity": "reaction energy to the lowest adsorbed product found", "definition": "The energy of the lowest adsorbed product of a separate search, to which no path was calculated, less that of the surface before the step. In it the adatom is on 4 terrace atoms, and has O at 1.95 Å (on 2 terrace atoms) and F at 2.02 Å (on 1 terrace atom).", "eV": {"r²SCAN+rVV10": -0.39, "rev-vdW-DF2": -0.36, "RPBE": -0.32}, "agreement": "The slab's 2 methods with dispersion agree on the sign, and span 0.03 eV, or 8% of r²SCAN+rVV10's value. RPBE, without dispersion, has the same sign as r²SCAN+rVV10."}, {"quantity": "desorption energy from the lowest adsorbed product found", "definition": "The energy of the products apart less that of this adsorbed product. No barrier to it was searched for.", "eV": {"r²SCAN+rVV10": 6.35, "rev-vdW-DF2": 6.36, "RPBE": 5.01}, "agreement": "The slab's 2 methods with dispersion agree on the sign, and span 0.01 eV, or 0% of r²SCAN+rVV10's value. RPBE, without dispersion, has the same sign as r²SCAN+rVV10."}], "rate_constants": {"about": "log₁₀ of rates in s⁻¹ over one saddle at one site, by harmonic transition-state theory. Each takes its method's energies, and r²SCAN+rVV10's quantum vibrations of the atoms that the zero-point terms cover, with those under 50 cm⁻¹ raised to that. The spread is that of the methods with dispersion. It isn't the whole error, since tunnelling, other paths, anharmonic motion and the other atoms' entropy are left out. None is given where a barrier is too low for the theory, or from a molecule that the method binds by under 3kT. They haven't been checked against measurements, and aren't rates of growth or etching.", "tables": [{"of": "From the surface before the step over the saddle. The products lie above this saddle, so the whole step can be far slower.", "rates": [{"celsius": 25, "log10_per_second": {"r²SCAN+rVV10": 7.0, "rev-vdW-DF2": 5.8, "RPBE": 6.0}, "spread_in_decades": 1.2}, {"celsius": 250, "log10_per_second": {"r²SCAN+rVV10": 9.5, "rev-vdW-DF2": 8.8, "RPBE": 8.9}, "spread_in_decades": 0.7}, {"celsius": 600, "log10_per_second": {"r²SCAN+rVV10": 10.8, "rev-vdW-DF2": 10.4, "RPBE": 10.4}, "spread_in_decades": 0.4}]}]}, "notes": ["In rev-vdW-DF2 the atoms' moments differ much from r²SCAN+rVV10's in the surface before the step, the saddle, the path's end, the surface after the step and the leaving gas.", "RPBE's values are less sure, since the program warned of the saddle, the path's end and the leaving gas (unconfirmed state, changed spin).", "In RPBE the atoms' moments differ much from r²SCAN+rVV10's in the surface before the step, the saddle, the path's end, the surface after the step and the leaving gas."], "states": {"about": "All of these are r²SCAN+rVV10's, unless a key names another method. An atom's number is its place in the cell, and a bonded neighbour is any atom within about 1.3 times the sum of the covalent radii, which at a saddle can be a mere contact. Energies count from the surface before the step, with any arriving gas far away. An imaginary wavenumber is from DFT's curvature along a direction that the optimiser's model gave, so its size is a lower limit. Atoms' moments are Hirshfeld's. Where a molecule has no bound empty level, its LUMO is a state of its box. A d band's centre is taken from 10 eV below the Fermi level to 5 eV above. The dipole is the whole cell's, and is positive where its positive end is on top.", "in_order": [{"state": "the surface before the step", "is": "a minimum", "energy_eV": 0.0, "lengths_Å": {"Ru65–F67": 4.72, "Ru59–F67": 2.11}, "bonded_neighbours_Å": {"Ru59": "F67 2.11, 8 Ru at 2.61 to 2.76", "Ru65": "O66 2.04, Ru49 2.48, Ru63 2.53, Ru62 2.54, Ru55 2.57", "F67": "Ru61 2.11, Ru59 2.11"}, "bader_charges_e": {"Ru59": 0.22, "Ru65": 0.31, "F67": -0.66}, "moments_muB": {"cell": 0.07, "Ru59": -0.6, "Ru65": -1.19, "F67": 0.0}, "work_function_eV": 5.04, "d_band_centres_from_the_fermi_level_eV": {"Ru59": -1.75, "Ru65": -1.48}, "cell's_moment_by_method_muB": {"r²SCAN+rVV10": 0.1, "rev-vdW-DF2": 0.0, "RPBE": 0.0}, "dipole_e_Å": -0.08}, {"state": "the path's start", "is": "a minimum", "energy_eV": 0.0, "lengths_Å": {"Ru65–F67": 4.72, "Ru59–F67": 2.11}}, {"state": "the saddle", "is": "a saddle", "energy_eV": 0.34, "lengths_Å": {"Ru65–F67": 2.52, "Ru59–F67": 3.93}, "angles_deg": {"Ru59–F67–Ru65": 135}, "imaginary_wavenumber_per_cm": 55, "bonded_neighbours_Å": {"Ru59": "8 Ru at 2.59 to 2.76", "Ru65": "O66 2.08, Ru63 2.54, Ru49 2.54, Ru55 2.55, Ru62 2.59", "F67": "Ru61 2.02"}, "bader_charges_e": {"Ru59": -0.02, "Ru65": 0.48, "F67": -0.68}, "moments_muB": {"cell": -0.83, "Ru59": -0.6, "Ru65": -1.62, "F67": -0.01}, "work_function_eV": 5.07, "dipole_e_Å": -0.1}, {"state": "the path's end", "is": "a minimum", "energy_eV": 0.34, "lengths_Å": {"Ru65–F67": 2.38, "Ru59–F67": 4.0}, "bonded_neighbours_Å": {"Ru59": "8 Ru at 2.59 to 2.76", "Ru65": "O66 2.09, F67 2.38, Ru63 2.54, Ru55 2.54, Ru49 2.55, Ru62 2.60", "F67": "Ru61 2.06, Ru65 2.38"}, "bader_charges_e": {"Ru59": -0.02, "Ru65": 0.51, "F67": -0.68}, "moments_muB": {"cell": -0.79, "Ru59": -0.61, "Ru65": -1.63, "F67": -0.02}, "work_function_eV": 5.06, "dipole_e_Å": -0.09}, {"state": "the surface after the step", "is": "a minimum", "bonded_neighbours_Å": {"Ru59": "8 Ru at 2.60 to 2.70"}, "bader_charges_e": {"Ru59": -0.05}, "moments_muB": {"cell": 0.0, "Ru59": -0.77}, "work_function_eV": 4.86, "cell's_moment_by_method_muB": {"r²SCAN+rVV10": 0.0, "rev-vdW-DF2": 0.0, "RPBE": 0.0}, "dipole_e_Å": 0.01}, {"state": "the leaving gas", "is": "a molecule of RuOF", "lengths_Å": {"Ru65–F67": 1.86}, "bonded_neighbours_Å": {"Ru65": "O66 1.68, F67 1.86", "F67": "Ru65 1.86"}, "bader_charges_e": {"Ru65": 1.27, "F67": -0.61}, "moments_muB": {"molecule": 3.0, "Ru65": 2.47, "O66": 0.44}, "homo_lumo_gap_eV": {"r²SCAN+rVV10": 1.51}}]}, "structures": {"about": "Positions in Å of the reacting groups and the atoms that hold them, with the vacuum along +z. The minima and saddles are r²SCAN+rVV10's. The slab is periodic in its plane, so two bonded atoms may be printed a cell apart.", "the path's start": "Ru49 4.05 5.30 12.95; Ru55 1.33 5.33 13.04; Ru57 5.35 7.40 13.83; Ru59 -2.68 7.44 13.75; Ru61 -0.04 7.45 13.77; Ru62 2.70 3.21 13.71; Ru63 2.71 7.45 13.77; Ru65 2.85 5.32 15.12; O66 4.00 7.00 15.28; F67 -1.37 7.42 15.40", "the saddle": "Ru49 4.05 5.29 12.97; Ru55 1.35 5.32 12.98; Ru57 5.38 7.39 13.84; Ru59 -2.73 7.43 13.71; Ru61 0.03 7.43 13.80; Ru62 2.69 3.21 13.72; Ru63 2.73 7.49 13.72; Ru65 2.71 5.38 15.13; O66 3.97 7.04 15.25; F67 0.65 6.75 15.60", "the path's end": "Ru49 4.05 5.29 12.98; Ru55 1.35 5.31 12.98; Ru57 5.38 7.39 13.84; Ru59 -2.72 7.43 13.72; Ru61 0.03 7.42 13.80; Ru62 2.69 3.22 13.72; Ru63 2.73 7.50 13.72; Ru65 2.68 5.40 15.13; O66 3.96 7.04 15.25; F67 0.73 6.68 15.59"}, "notes_on_the_results": {"doubts": ["In r²SCAN+rVV10 this slab is slightly lower with weak magnetic moments, which are probably an artefact of the functional.", "The program warned of the electronic state or energy of the surface before the step (unconfirmed state).", "The program warned of the electronic state or energy of the path's start (unconfirmed state)."]}, "run_times": ["search for an adatom's site with the learned potential PET-MAD and D3(BJ), 2 runs (67 atoms): 517 to 1,014 s each on 16 vCPUs (AMD EPYC, Intel Xeon).", "r²SCAN+rVV10 relaxation, with the learned potential PET-MAD choosing the steps, 11 runs (64 to 67 atoms): 395 to 2,980 s each on 16 vCPUs (AMD EPYC, AMD EPYC 9755, Intel Xeon, Intel Xeon 6975P-C, Intel Xeon Platinum 8124M).", "r²SCAN+rVV10 single point, with a search for lower electronic states, 14 runs (64 to 67 atoms): 2,221 to 4,926 s each on 16 vCPUs (AMD EPYC, AMD EPYC 9755, Intel Xeon, Intel Xeon 6975P-C, Intel Xeon Platinum 8488C).", "r²SCAN+rVV10 relaxations of a molecule in the DFT code, from several shapes and spins (3 atoms): 2,573 s on 8 vCPUs (AMD EPYC).", "search for the step's paths with the learned potential PET-MAD and D3(BJ) (67 atoms): 2,012 s on 16 vCPUs (AMD EPYC).", "starts for a second search with the learned potential PET-MAD and D3(BJ) (67 atoms): 446 s on 8 vCPUs (AMD EPYC).", "searches for saddles and their ends with a learned potential, and not DFT, 6 runs (67 atoms): 11 to 125 s each on one shared H100.", "single points on a second search's paths with the learned potential PET-MAD and D3(BJ) (67 atoms): 26 s on 4 vCPUs (AMD EPYC).", "r²SCAN+rVV10 search for saddles and their ends in the DFT code, with the learned potential PET-MAD choosing the steps (67 atoms): 16,929 s on 16 vCPUs (Intel Xeon 6975P-C).", "r²SCAN+rVV10 relaxation of a molecule in the DFT code, with the learned potential PET-MAD choosing the steps, 3 runs (3 atoms): 172 to 492 s each on 8 vCPUs (AMD EPYC, AMD EPYC 9755).", "r²SCAN+rVV10 single point of a molecule in the DFT code, with a search for lower electronic states, 2 runs (3 atoms): 93 to 111 s each on 8 vCPUs (AMD EPYC).", "rev-vdW-DF2 single point of a molecule in the DFT code, with a search for lower electronic states (3 atoms): 149 s on 8 vCPUs (AMD EPYC).", "RPBE single point of a molecule in the DFT code, with a search for lower electronic states (3 atoms): 66 s on 8 vCPUs (AMD EPYC).", "rev-vdW-DF2 single point, with a search for lower electronic states, 2 runs (67 atoms): 283 to 495 s each on 16 vCPUs (AMD EPYC, AMD EPYC 9755).", "RPBE single point, with a search for lower electronic states, 2 runs (67 atoms): 590 to 594 s each on 16 vCPUs (AMD EPYC 9755, Intel Xeon Platinum 8488C).", "rev-vdW-DF2 single points on 3 structures in the DFT code, with a search for lower electronic states (67 atoms): 1,840 s on 16 vCPUs (AMD EPYC 9755).", "RPBE single points on 3 structures in the DFT code, with a search for lower electronic states (67 atoms): 2,256 s on 16 vCPUs (AMD EPYC).", "r²SCAN+rVV10 force constants by finite differences in the DFT code, 4 runs (64 to 67 atoms): 3,037 to 5,600 s each on 16 vCPUs (AMD EPYC, Intel Xeon, Intel Xeon 6975P-C).", "r²SCAN+rVV10 force constants by finite differences in the DFT code (3 atoms): 283 s on 8 vCPUs (AMD EPYC).", "relaxations with a learned potential, and not DFT (67 atoms): 1 s on one shared H100.", "r²SCAN+rVV10 rough relaxation of a proposed saddle across its mode in the DFT code, with the learned potential PET-MAD choosing the steps, 3 runs (67 atoms): 1,106 to 1,516 s each on 16 vCPUs (AMD EPYC 9755)."]}